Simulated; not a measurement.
{"formula": "BiTeS", "space_group": "C2/m", "property": "band gap", "method": {"name": "HSE06, without phonons or spin–orbit coupling, but for the values that name the coupling", "program": "dft"}, "notes": ["HSE06's band edges were sought on its k-mesh, at points where the ground state's bands lie at or near their edges, and where its own levels pointed to a narrower gap. So a place that symmetry doesn't fix is usually taken from those bands, and is only rough.", "The change that spin–orbit coupling makes to the gap is from HSE06 made self-consistent with it.", "In our tests on 16 gaps under 4 eV, HSE06 with the coupling was 0.2 eV narrower than measured on average, and it can be 1 eV narrower in an ionic crystal.", "Coordinates of k are in the reciprocal axes of the conventional cell."], "caution": "Some of these results are doubtful; see the notes after them.", "structure": {"cell": {"a": 15.27, "b": 4.266, "c": 5.858, "beta": 107}, "sites": [["Bi", "4i", 0.161, 0, 0.2552], ["Te", "4i", 0.4886, 0, 0.7267], ["S", "4i", 0.214, 0, 0.7156]], "relaxed_in": "r²SCAN+rVV10", "starting_structure": "a calculated one from the Alexandria database"}, "values": {"band_gap_eV": 0.09, "gap_type": "indirect", "valence_top_at": "Γ", "conduction_bottom_at": "zone-boundary point k = (0, 0, 0.5)", "least_direct_gap_eV": 0.9, "least_direct_gap_at": "near k = (0, 0.11, 0.5)", "band_gap_with_spin_orbit_eV": 0.0}, "ground_state": {"method": "r²SCAN+rVV10", "program": "dft", "energy_above_hull_meV_per_atom": 53, "band_gap_eV": 0.0, "band_gap_with_spin_orbit_eV": 0.0, "magnetic_order": "none"}, "notes_on_the_results": {"notes": ["With the coupling, any gap is under 0.05 eV.", "The remaining notes are on the crystal's structure and ground state.", "The ground state's bands, in r²SCAN+rVV10, touch or overlap only slightly, and that functional can close a real gap.", "Spin–orbit coupling takes the ground state's density of states at the Fermi level from 0.05 to 0.07 per eV per atom."], "on_the_method": {"known_error": "In our tests on 27 semiconductors to which it gave under 1 eV, HSE06 missed the measured gap by 0.2 eV on average."}}, "run_times": {"this_property": ["HSE06 single point with band energies, 7 runs (6 atoms): from 88 s (64 k-points, bands at 7 k-points) to 3.2 min (100 k-points, bands at 17 k-points) on 16 vCPUs (AMD EPYC), summing to 16 min.", "HSE06+SOC single point with band energies (6 atoms, 64 k-points, bands at 2 k-points): 4.0 min on 16 vCPUs (AMD EPYC).", "Together these used 5.3 vCPU-hours."]}}